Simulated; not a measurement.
{"material": "amorphous Si₇₁Y₂₉ oxynitride with 39% N", "nominal_atomic_percent": {"N": 23.72, "O": 37.1, "Si": 27.82, "Y": 11.36}, "how_its_cells_were_made": "The learned potential PET-MAD-S 1.6 cooled 6 melts of about 97 atoms (starting temperature 3800 to 4100 K) at 83 to 90 K/ps, with its pressure corrected to DFT's, to 45% of their starting temperature, and then to 300 K in a few ps. VASP, in r²SCAN+rVV10 without spin, then relaxed each glass's atoms and volume at 0 K. Springs kept the hot anions from pairing. So fast a quench leaves more disorder than a real glass has, and the composition may really crystallise or unmix.", "cell": "Number 6 of 6. One cell's values scatter about the glass's.", "atoms_in_the_cell": {"N": 23, "O": 36, "Si": 27, "Y": 11}, "structure": {"method": "A learned potential's quench, last relaxed in r²SCAN+rVV10 by our DFT code.", "cubic_cell_side_angstrom": 10.675, "positions_angstrom": {"N": [[2.68, 1.73, 4.82], [0.34, 5.39, 1.3], [4.17, 3.05, 6.85], [8.04, 0.61, 10.19], [0.59, 0.99, 6.66], [1.3, 7.6, 0.04], [10.35, 7.89, 2.53], [9.5, 4.36, 6.63], [3.26, 5.6, 1.12], [5.86, 3.22, 8.94], [5.9, 0.36, 1.67], [10.65, 2.98, 4.74], [6.04, 9.34, 5.77], [2.53, 8.27, 2.09], [4.25, 7.63, 10.4], [0.48, 8.2, 6.73], [4.51, 9.02, 8.13], [0.14, 5.5, 9.0], [5.28, 1.8, 4.5], [6.17, 5.55, 10.44], [8.71, 6.82, 7.24], [2.87, 9.63, 4.62], [6.92, 6.99, 4.53]], "O": [[3.0, 5.04, 8.7], [2.87, 7.33, 6.86], [0.77, 0.59, 3.84], [5.25, 3.87, 1.71], [1.17, 5.37, 6.09], [1.74, 3.76, 10.39], [6.63, 0.15, 7.95], [3.71, 1.97, 0.47], [7.33, 9.38, 3.58], [9.83, 1.97, 8.74], [1.71, 0.97, 9.24], [4.48, 7.86, 3.81], [1.9, 7.11, 4.47], [5.82, 5.26, 7.1], [8.19, 9.43, 1.3], [8.0, 1.18, 4.95], [1.39, 3.19, 7.98], [4.2, 0.41, 6.7], [7.99, 3.24, 0.08], [9.27, 7.06, 10.39], [3.26, 0.48, 2.38], [8.16, 4.67, 8.77], [0.57, 10.12, 1.4], [10.12, 5.46, 4.07], [6.89, 3.04, 6.32], [8.88, 9.43, 8.17], [2.0, 3.33, 2.23], [10.2, 2.25, 0.62], [4.12, 10.32, 10.48], [7.47, 3.58, 3.94], [8.83, 8.88, 5.54], [8.57, 5.72, 2.12], [8.41, 1.18, 2.18], [4.81, 5.23, 4.27], [5.71, 6.48, 2.11], [6.58, 9.05, 9.84]], "Si": [[5.08, 5.33, 1.05], [0.04, 6.44, 10.48], [7.64, 10.09, 9.02], [5.66, 3.64, 7.32], [9.46, 8.29, 6.99], [5.45, 10.01, 7.12], [0.97, 1.73, 5.15], [0.74, 1.69, 8.18], [6.87, 2.31, 4.75], [2.93, 7.28, 0.7], [1.49, 6.98, 6.07], [5.5, 6.57, 3.75], [4.85, 9.04, 9.78], [7.52, 0.23, 1.17], [9.35, 5.46, 7.98], [0.89, 8.52, 1.51], [6.96, 4.21, 9.77], [2.42, 0.32, 3.82], [1.86, 4.57, 1.2], [10.06, 6.23, 2.58], [10.62, 4.55, 5.37], [2.87, 8.16, 3.74], [1.49, 4.53, 8.9], [7.29, 8.57, 5.0], [4.43, 0.66, 1.04], [4.12, 1.8, 5.79], [9.01, 2.0, 10.23]], "Y": [[3.99, 3.5, 3.34], [3.68, 2.75, 9.11], [2.36, 9.53, 7.07], [5.34, 10.19, 3.78], [9.07, 2.14, 6.54], [7.53, 7.33, 0.86], [1.47, 1.38, 0.84], [9.41, 9.95, 3.14], [7.55, 5.33, 5.71], [8.93, 3.44, 2.29], [4.45, 6.59, 8.23]]}}, "density": {"method": "The volume that VASP's r²SCAN+rVV10 gave after the learned potential's quench.", "known_error": "It was 4% from the measured density (root mean square) in 45 oxide glasses and dense films.", "g_per_cm3": 3.6}, "thermal_conductivity": {"method": "Calculated by the harmonic theory of Allen and Feldman, in r²SCAN+rVV10 without spin, by our plane-wave PAW DFT code. That relaxed the cell's atoms again at its volume, to 0.003 eV/Å, and found its force constants by perturbation theory, at 500 eV and Γ. They were interpolated to 4×4×4 wavevectors, with the long-ranged forces of the Born charges. A mode's diffusivity sums its couplings to the others by the heat flux, and we gave that sum's delta function a Gaussian's standard deviation of 1.5 meV, which is four spacings of the lower half of the modes. The modes have Bose–Einstein statistics, and the structure is frozen at every temperature. Anharmonicity, the long free paths of sound waves, any electrons' heat and a film's interfaces are left out.", "known_error": "It usually reads low, and it failed its check on films. For about 55 bulk oxide glasses at room temperature, it gave a median 0.8 of the measured value, and 0.65 to 1.1 for eight in ten. About a quarter of those were measured as diffusivities, which we multiplied by our own heat capacities. For 19 oxide and nitride films the median was 0.8 too, but that range was 0.5 to 1.6, and it predicted the changes between one laboratory's films no better than assuming none. In–Zn and In–Ga–Zn oxides read 0.45 to 0.75, and no oxide of Hf or Zr could be checked. Other temperatures are nearly unchecked, and the cold values can be much lower still, as Si₃N₄'s was at 100 K.", "at_300_k_w_per_m_k": 0.857, "along_x_y_and_z_at_300_k_w_per_m_k": [0.904, 0.784, 0.885], "by_temperature_w_per_m_k": {"100 K": 0.392, "150 K": 0.567, "200 K": 0.695, "250 K": 0.788, "300 K": 0.857, "400 K": 0.95, "500 K": 1.01, "600 K": 1.04}}, "dielectric_response": {"method": "Perturbation theory in r²SCAN+rVV10 by our DFT code, on a shifted 2×2×2 mesh, with the ions' part from the harmonic modes at Γ. One soft mode can dominate that part in a cell.", "known_error": "These weren't themselves checked against measurements. In 356 oxide cells both constants were a median 2% above those of a method in VASP, whose static constant erred by about 25% against measured oxides. That one was 1.6 to 1.8 times too high for five of nine films with much La or Zr, and only 0.4 to 0.6 of the four highest measured constants, those of Nb₂O₅, SrTa₂O₆, LaLuO₃ and a bismuth borate.", "electronic_dielectric_constant": 3.47, "static_dielectric_constant": 9.95, "mean_born_charges_e": {"N": -2.34, "O": -2.05, "Si": 3.2, "Y": 3.72}}, "run_times": ["r²SCAN+rVV10 relaxation, perturbation theory with a field and Allen–Feldman sums in our DFT code (97 atoms): 412 s on 16 vCPUs (AMD EPYC)."]}